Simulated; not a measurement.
{"material": "amorphous GeMgO₃ on 4H-SiC", "family": "amorphous insulators on GaN and silicon carbide", "design": {"channel": "4H-SiC", "host": "Ge", "guest": "Mg", "share": 0.5, "nitrogen": 0}, "what": "one periodic stack of amorphous GeMgO₃ and 4H-SiC(0001), with two interfaces", "formula": "Mg22C120Ge22H24O78Si120", "method": "Quenched from the melt with the learned potential PET-MAD, and partly relaxed in r²SCAN with the channel's inner planes held. The barriers use this stack's line-up, HSE06 edges for the channel, and dielectric-dependent PBE0 edges for the vibrating glass. The channel is two mirrored halves, whose backs are capped with hydrogen and face each other across a gap.", "check_against_measurements": {"summary": "Barriers for holes were compared with 18 photoemission values from three groups, mostly of simple oxides on GaN. A change of insulator within one group's values was 0.63 eV off, against 1.03 eV for predicting no change, but among the metal oxides alone it was hardly better than predicting no change. Barriers for electrons failed the same check (1.6 eV off, no better than no change), and oxynitrides, the interface's own dipole and the other properties are unchecked.", "properties": {"barrier for holes": {"bar": "missed, with an error in a change of 0.63 eV, where 0.5 was allowed and predicting no change gives 1.03", "least_change_taken_as_resolved": "0.65 eV"}}, "failed": {"barrier for electrons": "an error in a change of 1.63 eV, against a bar of 0.50 and 1.60 for predicting no change"}}, "known_limit": "Against 12 measured cases on GaN and SiC, ten of this method's conduction edges were within about 0.8 eV, as often high as low. MgO's was about 3 eV too low, and that of an oxide of Al and Ti 1.5 eV too high. So a change in the barrier for electrons between insulators was no better than predicting none.", "caveats": ["By our own rule, a cell is partly crystallised if its cations' strongest Bragg peak is over half a perfect crystal's. Glassy ones have 0.15 to 0.4 of it, and some lie between.", "The hybrid's gaps of these glasses can miss those of real films by about 2 eV either way. Silica's is 9.9 eV against a measured 8.9 (Afanas'ev and Stesmans, 2000), and MgO's barriers on GaN are 2.3 eV for holes and 0.1 for electrons, against a measured 1.2 and 2.8 (Supardan and colleagues, 2019)."], "quench_ps": 14.1, "partly_crystallised": false, "strongest_bragg_peak_of_the_cations": 0.225, "barriers_ev": {"electrons": -0.09, "holes": 2.881}, "r2scan_gap_at_one_k_point_ev": 2.364, "largest_force_left_ev_angstrom": 0.051, "structure_from_learned_potential": {"lattice_angstrom": [[9.228, 5.328, 0.0], [-9.228, 5.328, 0.0], [0.0, 0.0, 45.435]], "sites_fractional": [["Si", 0.0006, 0.4997, 0.6027], ["Si", 0.1639, 0.8334, 0.603], ["Si", 0.9997, 0.9983, 0.6027], ["Si", 0.1697, 0.3333, 0.6054], ["Si", 0.3336, 0.6687, 0.6038], ["Si", 0.3333, 0.1671, 0.6034], ["Si", 0.5051, 0.5039, 0.6032], ["Si", 0.6683, 0.8364, 0.602], ["Si", 0.5016, 0.0031, 0.6036], ["Si", 0.6661, 0.3323, 0.6034], ["Si", 0.8351, 0.6706, 0.602], ["Si", 0.8354, 0.1682, 0.6049], ["C", 0.1675, 0.6679, 0.5896], ["C", 0.3334, 0.0005, 0.5899], ["C", 0.1676, 0.1659, 0.5898], ["C", 0.3364, 0.5028, 0.5905], ["C", 0.5, 0.8359, 0.5899], ["C", 0.4999, 0.3341, 0.5898], ["C", 0.6685, 0.6691, 0.5885], ["C", 0.8348, 0.0016, 0.5893], ["C", 0.6676, 0.1678, 0.5895], ["C", 0.8321, 0.5003, 0.5901], ["C", 0.0001, 0.8333, 0.5881], ["C", 0.0029, 0.3344, 0.5899], ["Si", 0.1669, 0.6667, 0.5479], ["Si", 0.3332, 0.0002, 0.548], ["Si", 0.1668, 0.1666, 0.5481], ["Si", 0.3335, 0.5004, 0.5484], ["Si", 0.4998, 0.834, 0.548], ["Si", 0.4996, 0.3333, 0.5479], ["Si", 0.6669, 0.6671, 0.5474], ["Si", 0.8338, 0.0006, 0.5479], ["Si", 0.6669, 0.1668, 0.5481], ["Si", 0.8328, 0.4996, 0.5479], ["Si", 1.0, 0.8334, 0.5472], ["Si", 0.0006, 0.3332, 0.5484], ["C", 0.1667, 0.5, 0.534], ["C", 0.3333, 0.8333, 0.534], ["C", 0.1667, 1.0, 0.534], ["C", 0.3333, 0.3333, 0.534], ["C", 0.5, 0.6667, 0.534], ["C", 0.5, 0.1667, 0.534], ["C", 0.6667, 0.5, 0.534], ["C", 0.8333, 0.8333, 0.534], ["C", 0.6667, 1.0, 0.534], ["C", 0.8333, 0.3333, 0.534], ["C", 0.0, 0.6667, 0.534], ["C", 0.0, 0.1667, 0.534], ["Si", 0.1667, 0.5, 0.4923], ["Si", 0.3333, 0.8333, 0.4923], ["Si", 0.1667, 1.0, 0.4923], ["Si", 0.3333, 0.3333, 0.4923], ["Si", 0.5, 0.6667, 0.4923], ["Si", 0.5, 0.1667, 0.4923], ["Si", 0.6667, 0.5, 0.4923], ["Si", 0.8333, 0.8333, 0.4923], ["Si", 0.6667, 1.0, 0.4923], ["Si", 0.8333, 0.3333, 0.4923], ["Si", 0.0, 0.6667, 0.4923], ["Si", 0.0, 0.1667, 0.4923], ["C", 0.1667, 0.6667, 0.4784], ["C", 0.3333, 0.0, 0.4784], ["C", 0.1667, 0.1667, 0.4784], ["C", 0.3333, 0.5, 0.4784], ["C", 0.5, 0.8333, 0.4784], ["C", 0.5, 0.3333, 0.4784], ["C", 0.6667, 0.6667, 0.4784], ["C", 0.8333, 0.0, 0.4784], ["C", 0.6667, 0.1667, 0.4784], ["C", 0.8333, 0.5, 0.4784], ["C", 0.0, 0.8333, 0.4784], ["C", 0.0, 0.3333, 0.4784], ["Si", 0.1667, 0.6667, 0.4369], ["Si", 0.3333, 0.0, 0.4369], ["Si", 0.1667, 0.1667, 0.4369], ["Si", 0.3333, 0.5, 0.4369], ["Si", 0.5, 0.8333, 0.4369], ["Si", 0.5, 0.3333, 0.4369], ["Si", 0.6667, 0.6667, 0.4369], ["Si", 0.8333, 0.0, 0.4369], ["Si", 0.6667, 0.1667, 0.4369], ["Si", 0.8333, 0.5, 0.4369], ["Si", 0.0, 0.8333, 0.4369], ["Si", 0.0, 0.3333, 0.4369], ["C", 1.0, 0.5, 0.4232], ["C", 0.1667, 0.8333, 0.4232], ["C", 0.0, 0.0, 0.4232], ["C", 0.1667, 0.3333, 0.4232], ["C", 0.3333, 0.6667, 0.4232], ["C", 0.3333, 0.1667, 0.4232], ["C", 0.5, 0.5, 0.4232], ["C", 0.6667, 0.8333, 0.4232], ["C", 0.5, 1.0, 0.4232], ["C", 0.6667, 0.3333, 0.4232], ["C", 0.8333, 0.6667, 0.4232], ["C", 0.8333, 0.1667, 0.4232], ["Si", 1.0, 0.5, 0.3815], ["Si", 0.1667, 0.8333, 0.3815], ["Si", 0.0, 0.0, 0.3815], ["Si", 0.1667, 0.3333, 0.3815], ["Si", 0.3333, 0.6667, 0.3815], ["Si", 0.3333, 0.1667, 0.3815], ["Si", 0.5, 0.5, 0.3815], ["Si", 0.6667, 0.8333, 0.3815], ["Si", 0.5, 1.0, 0.3815], ["Si", 0.6667, 0.3333, 0.3815], ["Si", 0.8333, 0.6667, 0.3815], ["Si", 0.8333, 0.1667, 0.3815], ["C", 0.1667, 0.6667, 0.3676], ["C", 0.3333, 0.0, 0.3676], ["C", 0.1667, 0.1667, 0.3676], ["C", 0.3333, 0.5, 0.3676], ["C", 0.5, 0.8333, 0.3676], ["C", 0.5, 0.3333, 0.3676], ["C", 0.6667, 0.6667, 0.3676], ["C", 0.8333, 0.0, 0.3676], ["C", 0.6667, 0.1667, 0.3676], ["C", 0.8333, 0.5, 0.3676], ["C", 0.0, 0.8333, 0.3676], ["C", 0.0, 0.3333, 0.3676], ["H", 0.1667, 0.6667, 0.3441], ["H", 0.3333, 0.0, 0.3441], ["H", 0.1667, 0.1667, 0.3441], ["H", 0.3333, 0.5, 0.3441], ["H", 0.5, 0.8333, 0.3441], ["H", 0.5, 0.3333, 0.3441], ["H", 0.6667, 0.6667, 0.3441], ["H", 0.8333, 0.0, 0.3441], ["H", 0.6667, 0.1667, 0.3441], ["H", 0.8333, 0.5, 0.3441], ["H", 0.0, 0.8333, 0.3441], ["H", 0.0, 0.3333, 0.3441], ["Si", 0.0053, 0.5054, 0.9977], ["Si", 0.1688, 0.8367, 0.9996], ["Si", 0.9956, 0.999, 0.9991], ["Si", 0.1636, 0.3322, 0.9996], ["Si", 0.3367, 0.6693, 0.0007], ["Si", 0.3302, 0.1687, 0.0014], ["Si", 0.4973, 0.5002, 0.0019], ["Si", 0.6632, 0.8372, 0.0008], ["Si", 0.4983, 0.0063, 0.0003], ["Si", 0.6658, 0.3399, 0.9991], ["Si", 0.8309, 0.6664, 0.9994], ["Si", 0.8327, 0.1698, 0.9983], ["C", 0.1694, 0.6708, 0.0132], ["C", 0.3315, 0.0016, 0.0144], ["C", 0.1626, 0.1658, 0.0139], ["C", 0.331, 0.5002, 0.0143], ["C", 0.4987, 0.8384, 0.0141], ["C", 0.4987, 0.3342, 0.0146], ["C", 0.6667, 0.6696, 0.0139], ["C", 0.8313, 0.0021, 0.0138], ["C", 0.6663, 0.1716, 0.0126], ["C", 0.8358, 0.5032, 0.0127], ["C", 0.9991, 0.8325, 0.0125], ["C", 0.9988, 0.3365, 0.013], ["Si", 0.1669, 0.6672, 0.0551], ["Si", 0.3329, 0.9998, 0.0558], ["Si", 0.1655, 0.1665, 0.0553], ["Si", 0.3324, 0.4996, 0.0556], ["Si", 0.4998, 0.8345, 0.0557], ["Si", 0.4999, 0.3333, 0.0558], ["Si", 0.6673, 0.6675, 0.0555], ["Si", 0.8332, 0.0008, 0.0552], ["Si", 0.667, 0.1678, 0.0549], ["Si", 0.8341, 0.5004, 0.0548], ["Si", 0.9997, 0.8329, 0.055], ["Si", 0.9995, 0.3339, 0.0547], ["C", 0.1667, 0.5, 0.0692], ["C", 0.3333, 0.8333, 0.0692], ["C", 0.1667, 1.0, 0.0692], ["C", 0.3333, 0.3333, 0.0692], ["C", 0.5, 0.6667, 0.0692], ["C", 0.5, 0.1667, 0.0692], ["C", 0.6667, 0.5, 0.0692], ["C", 0.8333, 0.8333, 0.0692], ["C", 0.6667, 1.0, 0.0692], ["C", 0.8333, 0.3333, 0.0692], ["C", 0.0, 0.6667, 0.0692], ["C", 0.0, 0.1667, 0.0692], ["Si", 0.1667, 0.5, 0.1108], ["Si", 0.3333, 0.8333, 0.1108], ["Si", 0.1667, 1.0, 0.1108], ["Si", 0.3333, 0.3333, 0.1108], ["Si", 0.5, 0.6667, 0.1108], ["Si", 0.5, 0.1667, 0.1108], ["Si", 0.6667, 0.5, 0.1108], ["Si", 0.8333, 0.8333, 0.1108], ["Si", 0.6667, 1.0, 0.1108], ["Si", 0.8333, 0.3333, 0.1108], ["Si", 0.0, 0.6667, 0.1108], ["Si", 0.0, 0.1667, 0.1108], ["C", 0.1667, 0.6667, 0.1247], ["C", 0.3333, 0.0, 0.1247], ["C", 0.1667, 0.1667, 0.1247], ["C", 0.3333, 0.5, 0.1247], ["C", 0.5, 0.8333, 0.1247], ["C", 0.5, 0.3333, 0.1247], ["C", 0.6667, 0.6667, 0.1247], ["C", 0.8333, 0.0, 0.1247], ["C", 0.6667, 0.1667, 0.1247], ["C", 0.8333, 0.5, 0.1247], ["C", 0.0, 0.8333, 0.1247], ["C", 0.0, 0.3333, 0.1247], ["Si", 0.1667, 0.6667, 0.1663], ["Si", 0.3333, 0.0, 0.1663], ["Si", 0.1667, 0.1667, 0.1663], ["Si", 0.3333, 0.5, 0.1663], ["Si", 0.5, 0.8333, 0.1663], ["Si", 0.5, 0.3333, 0.1663], ["Si", 0.6667, 0.6667, 0.1663], ["Si", 0.8333, 0.0, 0.1663], ["Si", 0.6667, 0.1667, 0.1663], ["Si", 0.8333, 0.5, 0.1663], ["Si", 0.0, 0.8333, 0.1663], ["Si", 0.0, 0.3333, 0.1663], ["C", 1.0, 0.5, 0.18], ["C", 0.1667, 0.8333, 0.18], ["C", 0.0, 0.0, 0.18], ["C", 0.1667, 0.3333, 0.18], ["C", 0.3333, 0.6667, 0.18], ["C", 0.3333, 0.1667, 0.18], ["C", 0.5, 0.5, 0.18], ["C", 0.6667, 0.8333, 0.18], ["C", 0.5, 1.0, 0.18], ["C", 0.6667, 0.3333, 0.18], ["C", 0.8333, 0.6667, 0.18], ["C", 0.8333, 0.1667, 0.18], ["Si", 1.0, 0.5, 0.2217], ["Si", 0.1667, 0.8333, 0.2217], ["Si", 0.0, 0.0, 0.2217], ["Si", 0.1667, 0.3333, 0.2217], ["Si", 0.3333, 0.6667, 0.2217], ["Si", 0.3333, 0.1667, 0.2217], ["Si", 0.5, 0.5, 0.2217], ["Si", 0.6667, 0.8333, 0.2217], ["Si", 0.5, 1.0, 0.2217], ["Si", 0.6667, 0.3333, 0.2217], ["Si", 0.8333, 0.6667, 0.2217], ["Si", 0.8333, 0.1667, 0.2217], ["C", 0.1667, 0.6667, 0.2355], ["C", 0.3333, 0.0, 0.2355], ["C", 0.1667, 0.1667, 0.2355], ["C", 0.3333, 0.5, 0.2355], ["C", 0.5, 0.8333, 0.2355], ["C", 0.5, 0.3333, 0.2355], ["C", 0.6667, 0.6667, 0.2355], ["C", 0.8333, 0.0, 0.2355], ["C", 0.6667, 0.1667, 0.2355], ["C", 0.8333, 0.5, 0.2355], ["C", 0.0, 0.8333, 0.2355], ["C", 0.0, 0.3333, 0.2355], ["H", 0.1667, 0.6667, 0.2591], ["H", 0.3333, 0.0, 0.2591], ["H", 0.1667, 0.1667, 0.2591], ["H", 0.3333, 0.5, 0.2591], ["H", 0.5, 0.8333, 0.2591], ["H", 0.5, 0.3333, 0.2591], ["H", 0.6667, 0.6667, 0.2591], ["H", 0.8333, 0.0, 0.2591], ["H", 0.6667, 0.1667, 0.2591], ["H", 0.8333, 0.5, 0.2591], ["H", 0.0, 0.8333, 0.2591], ["H", 0.0, 0.3333, 0.2591], ["O", 0.4464, 0.2666, 0.8633], ["O", 0.9972, 0.5049, 0.6382], ["Mg", 0.7812, 0.8486, 0.7762], ["O", 0.7614, 0.316, 0.7656], ["O", 0.8729, 0.3589, 0.6946], ["Mg", 0.2121, 0.6396, 0.7913], ["Ge", 0.5248, 0.3934, 0.8353], ["O", 0.2054, 0.583, 0.8604], ["O", 0.0133, 0.3302, 0.7485], ["O", 0.1486, 0.7661, 0.897], ["Mg", 0.8126, 0.8341, 0.9403], ["O", 0.084, 0.9659, 0.6865], ["O", 0.9169, 0.3613, 0.8628], ["O", 0.351, 0.5895, 0.8057], ["Mg", 0.493, 0.531, 0.8933], ["Mg", 0.6818, 0.9734, 0.8378], ["Ge", 0.8655, 0.3639, 0.9013], ["Ge", 0.4545, 0.2484, 0.7227], ["O", 0.8304, 0.1644, 0.9627], ["O", 0.9276, 0.9247, 0.7347], ["O", 0.1829, 0.3248, 0.64], ["O", 0.6483, 0.837, 0.9646], ["O", 0.0057, 0.6825, 0.6862], ["O", 0.3253, 0.1582, 0.9654], ["O", 0.5386, 0.0009, 0.7558], ["O", 0.9639, 0.8913, 0.7978], ["Ge", 0.4935, 0.7185, 0.9366], ["O", 0.5263, 0.5553, 0.8503], ["Mg", 0.0004, 0.1608, 0.941], ["O", 0.5221, 0.1609, 0.695], ["O", 0.0691, 0.2165, 0.8038], ["O", 0.2016, 0.8199, 0.7958], ["Mg", 0.8651, 0.1794, 0.68], ["O", 0.4251, 0.3608, 0.8033], ["Ge", 0.1372, 0.3849, 0.7169], ["O", 0.0054, 0.9858, 0.6386], ["Mg", 0.2491, 0.1599, 0.8802], ["O", 0.6631, 0.3623, 0.9634], ["O", 0.4979, 0.0145, 0.6403], ["Mg", 0.5403, 0.9839, 0.7125], ["O", 0.0201, 0.4727, 0.8025], ["Ge", 0.9455, 0.4731, 0.7678], ["O", 0.16, 0.5332, 0.6896], ["Mg", 0.0182, 0.6704, 0.9343], ["Ge", 0.3329, 0.0184, 0.9466], ["Ge", 0.925, 0.9973, 0.8891], ["O", 0.6856, 0.4183, 0.8211], ["O", 0.1325, 0.9852, 0.8553], ["O", 0.0376, 0.3685, 0.9096], ["O", 0.0581, 0.2278, 0.6959], ["Mg", 0.8834, 0.4727, 0.8321], ["O", 0.5553, 0.4075, 0.9126], ["O", 0.8302, 0.1639, 0.6395], ["Mg", 0.1598, 0.7491, 0.7181], ["Mg", 0.3421, 0.984, 0.7692], ["O", 0.6617, 0.1108, 0.8135], ["O", 0.5701, 0.4305, 0.7309], ["O", 0.3464, 0.6641, 0.9645], ["Ge", 0.0162, 0.7622, 0.8016], ["O", 0.1901, 0.312, 0.8569], ["O", 0.7018, 0.2045, 0.9058], ["O", 0.8894, 0.6084, 0.7803], ["O", 0.0884, 0.1288, 0.9046], ["Ge", 0.0119, 0.1836, 0.7679], ["Mg", 0.538, 0.2312, 0.8977], ["Ge", 0.1066, 0.4065, 0.8703], ["Mg", 0.34, 0.7448, 0.8857], ["O", 0.4472, 0.1859, 0.7583], ["O", 0.5004, 0.502, 0.9661], ["O", 0.3328, 0.6796, 0.6399], ["O", 0.4972, 0.8087, 0.8546], ["O", 0.3457, 0.1678, 0.6411], ["O", 0.9195, 0.8245, 0.8948], ["Mg", 0.5971, 0.3727, 0.7769], ["Mg", 0.2561, 0.3795, 0.8142], ["O", 0.8367, 0.6883, 0.6389], ["O", 0.4884, 0.018, 0.9635], ["O", 0.9794, 0.694, 0.84], ["O", 0.7261, 0.9975, 0.7015], ["O", 0.0327, 0.5298, 0.9621], ["Mg", 0.0272, 0.0465, 0.8275], ["Ge", 0.9802, 0.511, 0.6755], ["O", 0.5343, 0.5175, 0.6394], ["O", 0.6518, 0.3215, 0.6401], ["O", 0.4933, 0.6461, 0.6854], ["O", 0.1818, 0.8511, 0.9618], ["Ge", 0.6395, 0.6812, 0.6585], ["O", 0.6565, 0.8075, 0.8103], ["Mg", 0.1849, 0.4916, 0.9413], ["O", 0.1448, 0.1586, 0.7516], ["Ge", 0.0012, 0.826, 0.6597], ["O", 0.1562, 0.3258, 0.964], ["O", 0.3031, 0.4799, 0.7321], ["O", 0.8208, 0.061, 0.7691], ["Ge", 0.7682, 0.8687, 0.7144], ["O", 0.98, 0.9872, 0.9637], ["O", 0.8714, 0.0189, 0.8544], ["Ge", 0.64, 0.5007, 0.9444], ["Mg", 0.5037, 0.5692, 0.7266], ["O", 0.1024, 0.6011, 0.7488], ["O", 0.6488, 0.7569, 0.7418], ["O", 0.813, 0.9938, 0.9172], ["Ge", 0.5037, 0.1684, 0.656], ["O", 0.3525, 0.0691, 0.9105], ["O", 0.3525, 0.5773, 0.9124], ["O", 0.1469, 0.8311, 0.6389], ["O", 0.7772, 0.7569, 0.6859], ["Ge", 0.1229, 0.0275, 0.7243], ["Ge", 0.4993, 0.6873, 0.8289], ["Ge", 0.6902, 0.1224, 0.7766], ["O", 0.6294, 0.6713, 0.9231], ["Ge", 0.3439, 0.6714, 0.6776], ["O", 0.8629, 0.5178, 0.9104], ["Ge", 0.0544, 0.8125, 0.8721], ["Mg", 0.6668, 0.0411, 0.9337], ["O", 0.4939, 0.8614, 0.9175], ["Mg", 0.1678, 0.1714, 0.6656], ["O", 0.8199, 0.6606, 0.9613], ["O", 0.1997, 0.9265, 0.7376], ["O", 0.3583, 0.8111, 0.6995], ["O", 0.6608, 0.8283, 0.6381], ["O", 0.2896, 0.1906, 0.705]]}, "structure_after_r2scan": {"lattice_angstrom": [[9.228, 5.328, 0.0], [-9.228, 5.328, 0.0], [0.0, 0.0, 45.435]], "sites_fractional": [["Si", 0.9998, 0.4975, 0.6026], ["Si", 0.164, 0.8316, 0.6028], ["Si", 0.9992, 0.9963, 0.6026], ["Si", 0.1688, 0.3311, 0.6054], ["Si", 0.3326, 0.6663, 0.6035], ["Si", 0.3329, 0.1654, 0.6031], ["Si", 0.504, 0.5015, 0.603], ["Si", 0.6672, 0.8342, 0.6021], ["Si", 0.5008, 0.0006, 0.6033], ["Si", 0.6655, 0.3305, 0.6033], ["Si", 0.8346, 0.6687, 0.6018], ["Si", 0.8346, 0.1661, 0.6049], ["C", 0.1667, 0.666, 0.5896], ["C", 0.3329, 0.9987, 0.5898], ["C", 0.1669, 0.1644, 0.5898], ["C", 0.3354, 0.5007, 0.5906], ["C", 0.4993, 0.8337, 0.5899], ["C", 0.4994, 0.3325, 0.5897], ["C", 0.6679, 0.6673, 0.5886], ["C", 0.834, 0.9997, 0.5895], ["C", 0.6673, 0.1661, 0.5895], ["C", 0.8318, 0.4988, 0.5901], ["C", 0.9999, 0.8317, 0.5881], ["C", 0.002, 0.3325, 0.59], ["Si", 0.1668, 0.6664, 0.5479], ["Si", 0.3331, 0.9998, 0.5479], ["Si", 0.1667, 0.1663, 0.5481], ["Si", 0.3333, 0.5, 0.5484], ["Si", 0.4997, 0.8337, 0.5479], ["Si", 0.4995, 0.333, 0.5479], ["Si", 0.6669, 0.6669, 0.5474], ["Si", 0.8336, 0.0002, 0.548], ["Si", 0.6669, 0.1666, 0.5481], ["Si", 0.8326, 0.4992, 0.5479], ["Si", 0.9999, 0.8331, 0.5472], ["Si", 0.0005, 0.3328, 0.5484], ["C", 0.1667, 0.5, 0.534], ["C", 0.3333, 0.8333, 0.534], ["C", 0.1667, 1.0, 0.534], ["C", 0.3333, 0.3333, 0.534], ["C", 0.5, 0.6667, 0.534], ["C", 0.5, 0.1667, 0.534], ["C", 0.6667, 0.5, 0.534], ["C", 0.8333, 0.8333, 0.534], ["C", 0.6667, 1.0, 0.534], ["C", 0.8333, 0.3333, 0.534], ["C", 0.0, 0.6667, 0.534], ["C", 0.0, 0.1667, 0.534], ["Si", 0.1667, 0.5, 0.4923], ["Si", 0.3333, 0.8333, 0.4923], ["Si", 0.1667, 1.0, 0.4923], ["Si", 0.3333, 0.3333, 0.4923], ["Si", 0.5, 0.6667, 0.4923], ["Si", 0.5, 0.1667, 0.4923], ["Si", 0.6667, 0.5, 0.4923], ["Si", 0.8333, 0.8333, 0.4923], ["Si", 0.6667, 1.0, 0.4923], ["Si", 0.8333, 0.3333, 0.4923], ["Si", 0.0, 0.6667, 0.4923], ["Si", 0.0, 0.1667, 0.4923], ["C", 0.1667, 0.6667, 0.4784], ["C", 0.3333, 0.0, 0.4784], ["C", 0.1667, 0.1667, 0.4784], ["C", 0.3333, 0.5, 0.4784], ["C", 0.5, 0.8333, 0.4784], ["C", 0.5, 0.3333, 0.4784], ["C", 0.6667, 0.6667, 0.4784], ["C", 0.8333, 0.0, 0.4784], ["C", 0.6667, 0.1667, 0.4784], ["C", 0.8333, 0.5, 0.4784], ["C", 0.0, 0.8333, 0.4784], ["C", 0.0, 0.3333, 0.4784], ["Si", 0.1667, 0.6667, 0.4369], ["Si", 0.3333, 0.0, 0.4369], ["Si", 0.1667, 0.1667, 0.4369], ["Si", 0.3333, 0.5, 0.4369], ["Si", 0.5, 0.8333, 0.4369], ["Si", 0.5, 0.3333, 0.4369], ["Si", 0.6667, 0.6667, 0.4369], ["Si", 0.8333, 0.0, 0.4369], ["Si", 0.6667, 0.1667, 0.4369], ["Si", 0.8333, 0.5, 0.4369], ["Si", 0.0, 0.8333, 0.4369], ["Si", 0.0, 0.3333, 0.4369], ["C", 1.0, 0.5, 0.4232], ["C", 0.1667, 0.8333, 0.4232], ["C", 0.0, 0.0, 0.4232], ["C", 0.1667, 0.3333, 0.4232], ["C", 0.3333, 0.6667, 0.4232], ["C", 0.3333, 0.1667, 0.4232], ["C", 0.5, 0.5, 0.4232], ["C", 0.6667, 0.8333, 0.4232], ["C", 0.5, 1.0, 0.4232], ["C", 0.6667, 0.3333, 0.4232], ["C", 0.8333, 0.6667, 0.4232], ["C", 0.8333, 0.1667, 0.4232], ["Si", 1.0, 0.5, 0.3815], ["Si", 0.1667, 0.8333, 0.3815], ["Si", 0.0, 0.0, 0.3815], ["Si", 0.1667, 0.3333, 0.3815], ["Si", 0.3333, 0.6667, 0.3815], ["Si", 0.3333, 0.1667, 0.3815], ["Si", 0.5, 0.5, 0.3815], ["Si", 0.6667, 0.8333, 0.3815], ["Si", 0.5, 1.0, 0.3815], ["Si", 0.6667, 0.3333, 0.3815], ["Si", 0.8333, 0.6667, 0.3815], ["Si", 0.8333, 0.1667, 0.3815], ["C", 0.1667, 0.6667, 0.3676], ["C", 0.3333, 0.0, 0.3676], ["C", 0.1667, 0.1667, 0.3676], ["C", 0.3333, 0.5, 0.3676], ["C", 0.5, 0.8333, 0.3676], ["C", 0.5, 0.3333, 0.3676], ["C", 0.6667, 0.6667, 0.3676], ["C", 0.8333, 0.0, 0.3676], ["C", 0.6667, 0.1667, 0.3676], ["C", 0.8333, 0.5, 0.3676], ["C", 0.0, 0.8333, 0.3676], ["C", 0.0, 0.3333, 0.3676], ["H", 0.1667, 0.6667, 0.3441], ["H", 0.3333, 0.0, 0.3441], ["H", 0.1667, 0.1667, 0.3441], ["H", 0.3333, 0.5, 0.3441], ["H", 0.5, 0.8333, 0.3441], ["H", 0.5, 0.3333, 0.3441], ["H", 0.6667, 0.6667, 0.3441], ["H", 0.8333, 0.0, 0.3441], ["H", 0.6667, 0.1667, 0.3441], ["H", 0.8333, 0.5, 0.3441], ["H", 0.0, 0.8333, 0.3441], ["H", 0.0, 0.3333, 0.3441], ["Si", 0.0055, 0.503, 0.9977], ["Si", 0.1687, 0.8349, 0.9997], ["Si", 0.9964, 0.9973, 0.9994], ["Si", 0.1642, 0.33, 0.9998], ["Si", 0.3366, 0.6675, 0.0008], ["Si", 0.3308, 0.1671, 0.0012], ["Si", 0.4972, 0.4987, 0.002], ["Si", 0.6637, 0.8355, 0.001], ["Si", 0.4989, 0.0039, 0.0005], ["Si", 0.6659, 0.3378, 0.9991], ["Si", 0.8315, 0.6645, 0.9997], ["Si", 0.8336, 0.1676, 0.9982], ["C", 0.1693, 0.6691, 0.0131], ["C", 0.3319, 0.0002, 0.0143], ["C", 0.1636, 0.1643, 0.0139], ["C", 0.3312, 0.4988, 0.0143], ["C", 0.499, 0.8366, 0.0141], ["C", 0.4987, 0.3329, 0.0145], ["C", 0.6669, 0.668, 0.0138], ["C", 0.8318, 0.0005, 0.0138], ["C", 0.667, 0.1699, 0.0124], ["C", 0.8361, 0.5012, 0.0126], ["C", 0.9995, 0.8309, 0.0126], ["C", 0.9992, 0.3346, 0.013], ["Si", 0.1669, 0.667, 0.0551], ["Si", 0.3329, 0.9995, 0.0557], ["Si", 0.1657, 0.1662, 0.0553], ["Si", 0.3324, 0.4993, 0.0556], ["Si", 0.4997, 0.8342, 0.0556], ["Si", 0.4997, 0.3329, 0.0557], ["Si", 0.6673, 0.6671, 0.0555], ["Si", 0.8332, 0.0005, 0.0552], ["Si", 0.6671, 0.1676, 0.0548], ["Si", 0.8342, 0.5, 0.0548], ["Si", 0.9997, 0.8325, 0.055], ["Si", 0.9994, 0.3335, 0.0547], ["C", 0.1667, 0.5, 0.0692], ["C", 0.3333, 0.8333, 0.0692], ["C", 0.1667, 1.0, 0.0692], ["C", 0.3333, 0.3333, 0.0692], ["C", 0.5, 0.6667, 0.0692], ["C", 0.5, 0.1667, 0.0692], ["C", 0.6667, 0.5, 0.0692], ["C", 0.8333, 0.8333, 0.0692], ["C", 0.6667, 1.0, 0.0692], ["C", 0.8333, 0.3333, 0.0692], ["C", 0.0, 0.6667, 0.0692], ["C", 0.0, 0.1667, 0.0692], ["Si", 0.1667, 0.5, 0.1108], ["Si", 0.3333, 0.8333, 0.1108], ["Si", 0.1667, 1.0, 0.1108], ["Si", 0.3333, 0.3333, 0.1108], ["Si", 0.5, 0.6667, 0.1108], ["Si", 0.5, 0.1667, 0.1108], ["Si", 0.6667, 0.5, 0.1108], ["Si", 0.8333, 0.8333, 0.1108], ["Si", 0.6667, 1.0, 0.1108], ["Si", 0.8333, 0.3333, 0.1108], ["Si", 0.0, 0.6667, 0.1108], ["Si", 0.0, 0.1667, 0.1108], ["C", 0.1667, 0.6667, 0.1247], ["C", 0.3333, 0.0, 0.1247], ["C", 0.1667, 0.1667, 0.1247], ["C", 0.3333, 0.5, 0.1247], ["C", 0.5, 0.8333, 0.1247], ["C", 0.5, 0.3333, 0.1247], ["C", 0.6667, 0.6667, 0.1247], ["C", 0.8333, 0.0, 0.1247], ["C", 0.6667, 0.1667, 0.1247], ["C", 0.8333, 0.5, 0.1247], ["C", 0.0, 0.8333, 0.1247], ["C", 0.0, 0.3333, 0.1247], ["Si", 0.1667, 0.6667, 0.1663], ["Si", 0.3333, 0.0, 0.1663], ["Si", 0.1667, 0.1667, 0.1663], ["Si", 0.3333, 0.5, 0.1663], ["Si", 0.5, 0.8333, 0.1663], ["Si", 0.5, 0.3333, 0.1663], ["Si", 0.6667, 0.6667, 0.1663], ["Si", 0.8333, 0.0, 0.1663], ["Si", 0.6667, 0.1667, 0.1663], ["Si", 0.8333, 0.5, 0.1663], ["Si", 0.0, 0.8333, 0.1663], ["Si", 0.0, 0.3333, 0.1663], ["C", 1.0, 0.5, 0.18], ["C", 0.1667, 0.8333, 0.18], ["C", 0.0, 0.0, 0.18], ["C", 0.1667, 0.3333, 0.18], ["C", 0.3333, 0.6667, 0.18], ["C", 0.3333, 0.1667, 0.18], ["C", 0.5, 0.5, 0.18], ["C", 0.6667, 0.8333, 0.18], ["C", 0.5, 1.0, 0.18], ["C", 0.6667, 0.3333, 0.18], ["C", 0.8333, 0.6667, 0.18], ["C", 0.8333, 0.1667, 0.18], ["Si", 1.0, 0.5, 0.2217], ["Si", 0.1667, 0.8333, 0.2217], ["Si", 0.0, 0.0, 0.2217], ["Si", 0.1667, 0.3333, 0.2217], ["Si", 0.3333, 0.6667, 0.2217], ["Si", 0.3333, 0.1667, 0.2217], ["Si", 0.5, 0.5, 0.2217], ["Si", 0.6667, 0.8333, 0.2217], ["Si", 0.5, 1.0, 0.2217], ["Si", 0.6667, 0.3333, 0.2217], ["Si", 0.8333, 0.6667, 0.2217], ["Si", 0.8333, 0.1667, 0.2217], ["C", 0.1667, 0.6667, 0.2355], ["C", 0.3333, 0.0, 0.2355], ["C", 0.1667, 0.1667, 0.2355], ["C", 0.3333, 0.5, 0.2355], ["C", 0.5, 0.8333, 0.2355], ["C", 0.5, 0.3333, 0.2355], ["C", 0.6667, 0.6667, 0.2355], ["C", 0.8333, 0.0, 0.2355], ["C", 0.6667, 0.1667, 0.2355], ["C", 0.8333, 0.5, 0.2355], ["C", 0.0, 0.8333, 0.2355], ["C", 0.0, 0.3333, 0.2355], ["H", 0.1667, 0.6667, 0.2591], ["H", 0.3333, 0.0, 0.2591], ["H", 0.1667, 0.1667, 0.2591], ["H", 0.3333, 0.5, 0.2591], ["H", 0.5, 0.8333, 0.2591], ["H", 0.5, 0.3333, 0.2591], ["H", 0.6667, 0.6667, 0.2591], ["H", 0.8333, 0.0, 0.2591], ["H", 0.6667, 0.1667, 0.2591], ["H", 0.8333, 0.5, 0.2591], ["H", 0.0, 0.8333, 0.2591], ["H", 0.0, 0.3333, 0.2591], ["O", 0.4547, 0.2541, 0.8639], ["O", 0.9973, 0.5016, 0.6382], ["Mg", 0.7851, 0.8344, 0.7759], ["O", 0.7591, 0.3013, 0.7662], ["O", 0.8727, 0.352, 0.695], ["Mg", 0.215, 0.6233, 0.7891], ["Ge", 0.5313, 0.3806, 0.8359], ["O", 0.2141, 0.5658, 0.8606], ["O", 0.0092, 0.3172, 0.7486], ["O", 0.1562, 0.7566, 0.8965], ["Mg", 0.815, 0.8314, 0.9414], ["O", 0.0757, 0.9566, 0.6865], ["O", 0.9241, 0.3454, 0.8628], ["O", 0.3551, 0.5761, 0.8049], ["Mg", 0.4998, 0.5307, 0.8932], ["Mg", 0.6876, 0.9594, 0.8379], ["Ge", 0.8735, 0.3531, 0.9011], ["Ge", 0.451, 0.2384, 0.7223], ["O", 0.8331, 0.1601, 0.9626], ["O", 0.9232, 0.9109, 0.7349], ["O", 0.1808, 0.3209, 0.6401], ["O", 0.6497, 0.8347, 0.9647], ["O", 0.0025, 0.6748, 0.6856], ["O", 0.3274, 0.1551, 0.9652], ["O", 0.5372, 0.9873, 0.7556], ["O", 0.9686, 0.8792, 0.7981], ["Ge", 0.4953, 0.7126, 0.9373], ["O", 0.5263, 0.5407, 0.8501], ["Mg", 0.0061, 0.1568, 0.9409], ["O", 0.5205, 0.1539, 0.6944], ["O", 0.0741, 0.2062, 0.8037], ["O", 0.2034, 0.8036, 0.7947], ["Mg", 0.8625, 0.1709, 0.68], ["O", 0.4299, 0.3443, 0.8038], ["Ge", 0.1332, 0.3782, 0.7168], ["O", 0.0054, 0.9819, 0.6386], ["Mg", 0.257, 0.144, 0.8809], ["O", 0.6624, 0.3602, 0.9633], ["O", 0.4965, 0.0105, 0.6401], ["Mg", 0.5375, 0.9755, 0.712], ["O", 0.0225, 0.4615, 0.8018], ["Ge", 0.9434, 0.4588, 0.7675], ["O", 0.1573, 0.5255, 0.6892], ["Mg", 0.0206, 0.6644, 0.9339], ["Ge", 0.3344, 0.0138, 0.9471], ["Ge", 0.9317, 0.9861, 0.8892], ["O", 0.6933, 0.4095, 0.8217], ["O", 0.1415, 0.9733, 0.8549], ["O", 0.0437, 0.3555, 0.91], ["O", 0.0561, 0.2209, 0.696], ["Mg", 0.8906, 0.4596, 0.8327], ["O", 0.5624, 0.4075, 0.9126], ["O", 0.8298, 0.161, 0.6396], ["Mg", 0.1541, 0.7379, 0.7177], ["Mg", 0.3407, 0.9717, 0.7688], ["O", 0.6584, 0.0922, 0.8136], ["O", 0.5657, 0.4204, 0.7306], ["O", 0.3471, 0.662, 0.9645], ["Ge", 0.0189, 0.7483, 0.801], ["O", 0.1943, 0.2938, 0.8569], ["O", 0.708, 0.1971, 0.9062], ["O", 0.8902, 0.5959, 0.7797], ["O", 0.0952, 0.1157, 0.905], ["Ge", 0.012, 0.1728, 0.7681], ["Mg", 0.5467, 0.2292, 0.8994], ["Ge", 0.1131, 0.3898, 0.8706], ["Mg", 0.3441, 0.734, 0.8856], ["O", 0.4464, 0.1735, 0.7575], ["O", 0.5002, 0.5011, 0.966], ["O", 0.3312, 0.6756, 0.6397], ["O", 0.5017, 0.7942, 0.8545], ["O", 0.3451, 0.1652, 0.641], ["O", 0.9259, 0.8128, 0.8943], ["Mg", 0.596, 0.3585, 0.7766], ["Mg", 0.2626, 0.3668, 0.8144], ["O", 0.8364, 0.6858, 0.6389], ["O", 0.4893, 0.0128, 0.9635], ["O", 0.9865, 0.6813, 0.8396], ["O", 0.7242, 0.9884, 0.7019], ["O", 0.0329, 0.5248, 0.962], ["Mg", 0.0357, 0.0371, 0.8276], ["Ge", 0.9764, 0.5031, 0.6751], ["O", 0.5324, 0.5128, 0.6393], ["O", 0.6508, 0.3185, 0.6401], ["O", 0.4875, 0.6383, 0.6853], ["O", 0.1814, 0.8477, 0.9616], ["Ge", 0.6352, 0.6755, 0.6584], ["O", 0.6614, 0.7931, 0.8102], ["Mg", 0.1873, 0.4873, 0.9418], ["O", 0.1418, 0.145, 0.7516], ["Ge", 0.001, 0.8202, 0.659], ["O", 0.1589, 0.3223, 0.9642], ["O", 0.2983, 0.4693, 0.7326], ["O", 0.8218, 0.0491, 0.77], ["Ge", 0.7634, 0.8572, 0.7148], ["O", 0.9823, 0.9845, 0.964], ["O", 0.8782, 0.0057, 0.8543], ["Ge", 0.6409, 0.5, 0.9448], ["Mg", 0.4996, 0.5599, 0.7264], ["O", 0.0977, 0.5853, 0.7475], ["O", 0.6446, 0.746, 0.7423], ["O", 0.8195, 0.9879, 0.9167], ["Ge", 0.5025, 0.1644, 0.6555], ["O", 0.3595, 0.0635, 0.9108], ["O", 0.3562, 0.5703, 0.913], ["O", 0.1484, 0.8285, 0.6388], ["O", 0.7676, 0.743, 0.6865], ["Ge", 0.1189, 0.0152, 0.724], ["Ge", 0.5025, 0.674, 0.8284], ["Ge", 0.6885, 0.1069, 0.7767], ["O", 0.6343, 0.6689, 0.9234], ["Ge", 0.3398, 0.6649, 0.6771], ["O", 0.8745, 0.5102, 0.9085], ["Ge", 0.0603, 0.8004, 0.8716], ["Mg", 0.6707, 0.0328, 0.934], ["O", 0.4988, 0.8544, 0.9172], ["Mg", 0.1643, 0.1645, 0.665], ["O", 0.8207, 0.6569, 0.9614], ["O", 0.1955, 0.9144, 0.7375], ["O", 0.3541, 0.8029, 0.6997], ["O", 0.6583, 0.824, 0.6384], ["O", 0.2853, 0.1777, 0.7048]]}, "definitions": "The barrier for holes is the channel's valence edge less the insulator's, and that for electrons is the insulator's conduction edge less the channel's. By our own rule, the glass's valence edge passes over one filled level for every 20 anions, which in oxides usually puts it 0.2 to 0.7 eV under the highest, and with nitrogen can put it further. Its conduction edge passes over up to as many empty levels that are spread over fewer than ten atoms.", "run_times": ["r²SCAN and HSE06 on the channel's crystal (8 atoms): 8 s on 16 vCPUs (Intel Xeon).", "melt, quench and vibrations of the glass with PET-MAD, 6 runs (120 atoms): 2,277 to 2,876 s each on 4 vCPUs (AMD EPYC).", "r²SCAN relaxation of the glass in the DFT code, 6 runs (120 atoms): 166 to 656 s each on 16 vCPUs (AMD EPYC, Intel Xeon).", "levels of the glass in the DFT code, once with HSE06 and twice with dielectric-dependent PBE0, 6 runs (120 atoms): 335 to 704 s each on 16 vCPUs (AMD EPYC).", "melt and quench of the insulator on the channel with PET-MAD, 10 runs (290 atoms): 1,160 to 1,553 s each on 16 vCPUs (AMD EPYC).", "r²SCAN relaxation of the stack in the DFT code, 10 runs (386 atoms): 234 to 552 s each on 16 vCPUs (Intel Xeon)."]}